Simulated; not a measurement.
{"formula": "LaSc2Pd", "space_group": "P4/mmm", "property": "orbital make-up of the electronic states", "method": {"name": "r²SCAN, with Löwdin's projections of the states", "program": "our DFT code", "known_error": "In our tests on 61 crystals, our DFT code and VASP agreed within 0.05 eV on a centre and 1 point on a share nine times in ten, but another choice of orbitals often changes a share by 10 to 60% of itself, and typically moves a centre by 0.1 eV, or by 0.3 for an early metal's d and 0.7 for a metal's p."}, "notes": ["Our DFT code projects the states on free atoms' orbitals, made orthogonal by Löwdin's method, and our own script averages over energy, so counts and shares are approximate.", "A shell's centre is the mean energy of the middle 80% of its filled states, over all its element's atoms, and its marks are the means around their 10% and 90% points. Its count includes its share of the bonds, so a formally empty shell has one too.", "Energies are from the Fermi level, and states are counted down to −12 eV, or −17 for La 5d and Sc 3d. A shell may have gaps between its marks, so its centre is a mean and needn't be a level. Weight in a distant band can pull a mark far out, and the centre too.", "Densities of states are of both spins, and are converged to about 5%, except beside narrow peaks and in dips. Those at the Fermi level are averaged over about 0.1 eV, so beside a steep edge they take in its tail.", "The rest of the states lies in shells that aren't named, such as most elements' outer s, or in no orbital, as between the atoms. Most metals' empty p shells aren't projected on, so their neighbours' counts and shares take in part of that weight.", "The d shells of La and Sc are wide enough to take in part of the neighbours' states, so their weight in the filled states and at the Fermi level can be too high.", "The f shell of La is empty in the free atom, so its count is mixed in from other states, and its weight in the filled states and at the Fermi level depends much on the projection."], "caution": "The crystal's structure or ground state is in some doubt; see the notes after the results.", "values": {"filled_shells": {"La 5d": {"electrons_per_atom": 2.7, "centre_eV": -1.01, "lower_mark_eV": -2.6, "upper_mark_eV": -0.3}, "La 4f": {"electrons_per_atom": 0.1, "centre_eV": -0.56, "lower_mark_eV": -1.6, "upper_mark_eV": -0.1}, "Sc 3d": {"electrons_per_atom": 1.7, "centre_eV": -1.49, "lower_mark_eV": -3.9, "upper_mark_eV": -0.2}, "Pd 4d": {"electrons_per_atom": 9.3, "centre_eV": -3.61, "lower_mark_eV": -4.2, "upper_mark_eV": -2.7}}, "states_at_the_fermi_level_per_eV_per_atom": 0.53, "mean_states_per_eV_per_atom_in_ranges_from_the_fermi_level": {"−1.5 to 0 eV": 0.98, "−0.3 to 0 eV": 0.98, "0 to 0.3 eV": 0.63, "0 to 1.5 eV": 1.3}, "shares_at_the_fermi_level_percent": {"Sc 3d": 49, "La 5d": 27, "Pd 4d": 5, "La 4f": 4, "the rest": 16}, "states_at_the_fermi_level_per_eV_per_atom_of_its_element": {"La 5d": 0.56, "La 4f": 0.081, "Sc 3d": 0.52, "Pd 4d": 0.1}}, "structure": {"cell": {"a": 3.406, "c": 8.219}, "sites": [["La", "1a", 0, 0, 0], ["Sc", "2h", 0.5, 0.5, 0.3114], ["Pd", "1b", 0, 0, 0.5]], "relaxed_in": "r²SCAN", "starting_structure": "a calculated one from the Alexandria database"}, "ground_state": {"method": "r²SCAN", "program": "our DFT code", "energy_above_hull_meV_per_atom": 85, "magnetic_order": "antiferromagnetic"}, "notes_on_the_results": {"notes": ["Within 1.5 eV of the Fermi level the density of states, per eV and atom and averaged over about 0.1 eV, is highest (2.34) at the upper end of that range. Within 1.5 eV of the Fermi level it is lowest (0.50) at +0.05 eV.", "The remaining notes are on the crystal's structure and ground state.", "DFT often gives a metal weak moments that the real one lacks, so this one's may not be real."]}, "run_times": {"this_property": ["Our DFT code, r²SCAN single point with density of states (4 atoms, 500 k-points, 2,888-point k-mesh for the density of states, spin-polarised): 87 s on 4 vCPUs (AMD EPYC)."]}}